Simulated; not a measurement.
{"formula": "Ba6ZrS8", "space_group": "Fm-3m", "property": "lattice thermal conductivity", "of": {"temperature_K": 600}, "method": {"name": "the phonons' Boltzmann equation with three-phonon, four-phonon and isotope scattering, and wave-like tunnelling between branches, on forces from r²SCAN+rVV10", "program": "The DFT code, phono3py 4.13 and FourPhonon 1.3, with our own scripts for the force constants", "known_error": "In our test of r²SCAN near 300 K on 7 crystals with such strongly damped phonons, it was typically a factor of 1.4 from the measured value, and mostly too low."}, "notes": ["The crystal is taken as perfectly ordered, and any mixing of its elements on one kind of site, as in a solid solution, would usually lower the conductivity, and greatly if their masses differ widely.", "The conductivity is a mean over directions, for the perfect lattice as it is at 0 K, whether or not that survives to this temperature.", "The force constants were fitted to the forces in 42 randomly displaced supercells, with Born charges found by perturbation theory with r²SCAN.", "The strongest bonds set the cubic forces' share, which says little of a loosely held atom.", "The carriers' medians are weighted by the heat that each mode carries, and that of the free path needn't be the product of the other two. These medians follow whichever modes still carry the heat, so more scattering can raise them.", "Branches are counted from the lowest at each wavevector.", "The phonons' mesh has 729 wavevectors, and a listed mode's share of the heat is that of all its equivalent wavevectors together. The modes nearest Γ also stand for the longer waves that the mesh misses, so their shares, and those of the lowest frequencies, depend on the mesh.", "Tunnelling between branches is in the conductivity, and is left out of the shares of the heat and of the medians.", "Wavevectors q are in the reciprocal axes of the conventional cell.", "The remaining notes are on the crystal's structure and ground state.", "The gap in r²SCAN+rVV10 is typically 20 to 30% too narrow, by our tests."], "caution": "Some of these results are doubtful; see the notes after them.", "values": {"conductivity_W_per_m_K": 1.4, "isotopically_pure_conductivity_W_per_m_K": 1.4, "conductivity_in_100_nm_grains_W_per_m_K": 0.96, "frequency_below_which_heat_is_carried_in_100_nm_grains_cm-1": {"50%": 40, "90%": 102}, "percent_of_heat_by_the_lowest_three_branches_in_100_nm_grains": 66, "lattice_thermal_diffusivity_mm2_per_s": 1.1, "isochoric_heat_capacity_MJ_per_m3_K": 1.25, "heat_carriers": {"median_free_path_nm": 39, "median_speed_km_per_s": 2.1, "median_lifetime_ps": 12, "percent_of_heat_capacity_that_carries_half_the_heat": 0.52}, "frequency_below_which_heat_is_carried_cm-1": {"50%": 29, "90%": 85}, "percent_of_heat_by_frequency_cm-1": {"0 to 20": 21, "20 to 40": 42, "40 to 60": 17, "60 to 80": 8, "80 to 100": 5, "100 to 120": 3, "over 120": 4}, "percent_of_heat_by_branch": {"1": 32, "2": 23, "3": 21, "4": 3, "5": 2, "6": 5, "7 to 45": 14}, "modes_that_carry_the_most_heat": [{"branch": 3, "at": "q = (1/9, 1/9, 1/9)", "equivalent_wavevectors": 8, "frequency_cm-1": 22, "speed_km_per_s": 4.2, "lifetime_ps": 43, "percent_of_heat": 10.7}, {"branch": 1, "at": "q = (2/9, 2/9, 0)", "equivalent_wavevectors": 12, "frequency_cm-1": 18, "speed_km_per_s": 2.1, "lifetime_ps": 78, "percent_of_heat": 5.9}, {"branch": 2, "at": "q = (2/9, 0, 0)", "equivalent_wavevectors": 6, "frequency_cm-1": 13, "speed_km_per_s": 2.1, "lifetime_ps": 120, "percent_of_heat": 5.2}, {"branch": 1, "at": "q = (2/9, 0, 0)", "equivalent_wavevectors": 6, "frequency_cm-1": 13, "speed_km_per_s": 2.1, "lifetime_ps": 120, "percent_of_heat": 5.2}, {"branch": 2, "at": "q = (1/3, 1/9, 1/9)", "equivalent_wavevectors": 24, "frequency_cm-1": 24, "speed_km_per_s": 2.7, "lifetime_ps": 18, "percent_of_heat": 3.9}, {"branch": 1, "at": "q = (4/9, 2/9, 0)", "equivalent_wavevectors": 24, "frequency_cm-1": 28, "speed_km_per_s": 1.9, "lifetime_ps": 38, "percent_of_heat": 3.7}, {"branch": 3, "at": "q = (1/3, 1/9, 1/9)", "equivalent_wavevectors": 24, "frequency_cm-1": 44, "speed_km_per_s": 4.2, "lifetime_ps": 5.4, "percent_of_heat": 2.9}, {"branch": 1, "at": "q = (1/3, 1/9, 1/9)", "equivalent_wavevectors": 24, "frequency_cm-1": 23, "speed_km_per_s": 2.3, "lifetime_ps": 17, "percent_of_heat": 2.8}], "heat_capacity_weighted_anharmonic_linewidth_percent_of_frequency": 6.2, "cubic_forces_at_classical_thermal_displacements_percent_of_harmonic": 27, "four_phonon_percent_of_heat_carrying_phonons_scattering": 9, "tunnelling_percent_of_conductivity": 14}, "structure": {"cell": {"a": 12.519}, "sites": [["Ba", "24d", 0, 0.25, 0.25], ["Zr", "4a", 0, 0, 0], ["S", "8c", 0.25, 0.25, 0.25], ["S", "24e", 0.2103, 0, 0]], "relaxed_in": "r²SCAN+rVV10", "starting_structure": "a calculated one, made by putting other elements into a structure from the Materials Project or the Crystallography Open Database and relaxing it with the learned potential PET-OMat"}, "ground_state": {"method": "r²SCAN+rVV10", "program": "dft", "energy_above_hull_meV_per_atom": 46, "magnetic_order": "none"}, "notes_on_the_results": {"notes": ["The conductivity would be 10% higher without four-phonon scattering, and unchanged in the relaxation-time approximation.", "Our own correction for the longest sound waves, which phono3py's mesh samples poorly, gives 13% of the conductivity.", "The grains' walls are taken to scatter every phonon. The conductivity in grains includes 0.19 W/(m K) of tunnelling, which was calculated again with the walls' scattering added to the modes' widths.", "Tunnelling isn't calculated again for the mean values without four-phonon scattering and with one isotope of each element, but is held at 0.19 W/(m K).", "By the fitted force constants, the lowest optical mode at Γ is 50 cm⁻¹, with 93% of its kinetic energy on Ba; and the lowest mode of the waves that double the cell, at X, is 36 cm⁻¹, with 86% of its kinetic energy on Ba and 14% on S. Under 40 cm⁻¹ the fit can be off by tens of cm⁻¹, and can hide a weak instability. A mode can be low because its atoms are heavy, so these shares needn't show which atom is held most loosely.", "At 600 K its phonons are strongly damped. Heat then also shifts their frequencies, which is left out, and can change the value by a third or more.", "A separate calculation of its harmonic spectrum, by frozen waves, found no imaginary mode at its own wavevectors."]}, "run_times": {"this_property": ["Drawing of randomly displaced supercells: 1 s on 4 vCPUs (AMD EPYC).", "r²SCAN+rVV10 single point, 46 runs: from 9 s (45 atoms, 4 k-points) to 46 s (75 atoms, 9 k-points) on 16 vCPUs (AMD EPYC), summing to 14 min.", "r²SCAN DFPT permittivity and Born charges with their ground state (15 atoms, 3×3×3 k-mesh, further k-points of its own for the field's response): 12 s on 16 vCPUs (AMD EPYC).", "phono3py and FourPhonon, phonon Boltzmann transport with three-phonon scattering and randomly sampled four-phonon processes, after a fit of force constants to given forces (15 atoms, 729 three-phonon q-points): 2.1 min on 16 vCPUs (AMD EPYC).", "Together these used 4.4 vCPU-hours."]}}